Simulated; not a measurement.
{"formula": "Sr3Nb4O12", "space_group": "Im-3", "property": "surface energy and work function", "of": {"face": "(1 0 0)", "terminations": ["Sr3O4, with 2 O at 1.87 Å beneath it as cut", "2 O, with Nb4O4 at 0.13 Å beneath it as cut"]}, "method": {"name": "r²SCAN on a slab", "program": "dft", "known_error": "In our r²SCAN tests, work functions were 0.2 eV too low on average and up to 0.7 (37 faces of 16 crystals), and five elements' mean surface energies within 21% of measurement; compounds' are untested."}, "notes": ["The surface stress is rough: in our test on one face of a metal, it went from 0.8 to 1.9 N/m with the mesh and the thickness.", "The cut breaks 18.8 Sr–O (2.71 to 2.94 Å) and 6.3 Nb–O (2.00 Å) bonds per nm², for the two new faces together.", "The slab's two sides differ, so its energy and stress are their means, and any pair of numbers is in the order of the terminations.", "The slab is bare and stoichiometric. A learned potential (PET-OMat) chose its cut and starting positions, from which r²SCAN relaxed it, with its middle held. A reconstruction may have been missed, and no other thickness was tried."], "caution": "Some of these results are doubtful; see the notes after them.", "structure": {"cell": {"a": 7.994}, "sites": [["Sr", "6b", 0, 0.5, 0.5], ["Nb", "8c", 0.25, 0.25, 0.25], ["O", "24g", 0, 0.2458, 0.2661]], "relaxed_in": "r²SCAN", "starting_structure": "a calculated one from the Alexandria database", "slab": {"atoms": 57, "thickness_A": 12.0, "surface_cell": {"a": 7.99, "b": 7.99, "gamma": 90.0}}}, "values": {"mean_surface_energy_J_per_m2": 1.14, "work_function_eV": [1.78, 2.5], "mean_tensile_surface_stress_averaged_over_directions_N_per_m": 1.4, "outer_atoms_move_out_from_slab_middle_A": [{"Sr": {"least": -0.29, "greatest": -0.17}, "O": -0.07}, {"O": -0.02}]}, "ground_state": {"method": "r²SCAN", "program": "dft", "energy_above_hull_meV_per_atom": 2, "magnetic_order": "none"}, "notes_on_the_results": {"notes": ["The final run, on a finer mesh than the relaxation's, leaves forces of up to 0.10 eV/Å, so the moves are rough."]}, "run_times": {"this_property": ["The learned potential PET-OMat, first guess at the structure, which DFT may not use (19 atoms): 11 s on 4 vCPUs (AMD EPYC).", "The learned potential PET-OMat, screening and relaxations of candidate slabs, 4 runs: from 1.9 min (at most 112 atoms, 1 face) to 3.2 min (at most 200 atoms, 2 faces) on 16 vCPUs, summing to 11 min.", "r²SCAN relaxation in a fixed cell, 3 runs (cell with vacuum): from 66 s (57 atoms, 25 k-points, 7 steps) to 4.5 min (76 atoms, 24 k-points, 9 steps) on 16 vCPUs (AMD EPYC), summing to 6.7 min.", "r²SCAN single point, 5 runs: from 2.0 min (57 atoms, 49 k-points, cell with vacuum) to 14 min (38 atoms, 64 k-points, cell with vacuum) on 4 vCPUs, summing to 28 min.", "r²SCAN single point (76 atoms, 40 k-points, cell with vacuum): 9 s on one H100 GPU.", "r²SCAN relaxation in a fixed cell, 2 runs (76 atoms, cell with vacuum): 3.9 min (18 k-points, 8 steps) and 6.5 min (24 k-points, 12 steps) on 16 vCPUs (AMD EPYC).", "r²SCAN single point, 3 runs: from 2.1 min to 3.2 min (both of those: 76 atoms, 40 k-points, cell with vacuum) on 16 vCPUs (AMD EPYC), summing to 7.7 min.", "Together these used 11 vCPU-hours and 9 s of an H100.", "These runs were for 5 cuts of its faces together."]}}